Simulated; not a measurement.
{"formula": "SrBi", "space_group": "C2/m", "property": "electric field gradients and quadrupole couplings", "method": {"name": "r²SCAN+rVV10", "program": "dft", "known_error": "In our tests on 74 crystals, 83 quadrupole couplings of various elements lay typically 10% from the measured ones, and within 25% four times in five, though small ones can be far off."}, "notes": ["The gradients are for atoms at rest. Vzz is the tensor's principal value of largest size. A coupling is the size of eQVzz/h, for the isotope's tabulated quadrupole moment Q (Stone, IAEA, INDC(NDS)-0833, 2021, and for Bi arXiv:2503.19488). The gradients are calculated with harder PAW data than usual, which can change the gradients at elements other than Bi by about a tenth.", "Spin–orbit coupling is left out, which can move the gradients at and beside Bi. In our tests it moved some heavy elements' by next to nothing, and Bi's in Bi₂Se₃ by over half."], "caution": "Some of these results are doubtful; see the notes after them.", "values": {"sites": {"Sr": {"Vzz_1e21_V_per_m2": 2.59, "asymmetry": 0.02, "isotope": "87Sr", "quadrupole_coupling_size_MHz": 19.1, "highest_NQR_line_MHz": 3.18}, "Bi": {"Vzz_1e21_V_per_m2": 99.5, "asymmetry": 0.09, "Vzz_axis": "towards a neighbouring Bi", "isotope": "209Bi", "quadrupole_coupling_size_MHz": 1015, "highest_NQR_line_MHz": 169}}}, "structure": {"cell": {"a": 12.637, "b": 4.693, "c": 5.068, "beta": 103.38}, "sites": [["Sr", "4i", 0.125, 0, 0.268], ["Bi", "4i", 0.3967, 0, 0.2629]], "relaxed_in": "r²SCAN+rVV10", "starting_structure": "a calculated one from the Alexandria database"}, "ground_state": {"method": "r²SCAN+rVV10", "program": "dft", "energy_above_hull_meV_per_atom": 75, "magnetic_order": "none"}, "notes_on_the_results": {"notes": ["By Löwdin's projections, Bi's p orbital along the axis of Vzz holds 0.92 electrons, and the two across it 1.38 each on average. These counts move charge from anions to cations, so they compare only between sites with like neighbours, and to about 0.03 electron. In our tests such counts followed large changes of a gradient, but not always those of about 10%.", "At Sr, a coarser mesh of k-points may change the gradient by up to a quarter, or by 0.04 × 10²¹ V/m² where it is small.", "The remaining notes are on the crystal's structure and ground state.", "Another structure of this formula, one built by analogy with a form of SrAs, in space group P-62m, lies 68 meV per atom below the crystal."]}, "run_times": {"this_property": ["r²SCAN+rVV10 single point with electric field gradients, 2 runs (4 atoms, 800 eV cutoff): 49 s (2,880 k-points) and 3.9 min (7,200 k-points) on 16 vCPUs (Intel Xeon).", "r²SCAN+rVV10 single point (4 atoms, 1,625 k-points): 16 s on 16 vCPUs (Intel Xeon).", "Together these used 79 vCPU-minutes."]}}